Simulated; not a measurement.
{"formula": "La7VO7Se5", "space_group": "Cmcm", "property": "effective masses", "method": {"name": "r²SCAN without spin–orbit coupling or phonons, as the bare bands' conductivity masses, averaged over each edge's carriers at 300 K", "program": "The DFT code and BoltzTraP2 26.3.1"}, "notes": ["A carrier's mass is the harmonic mean over directions.", "The distance to the next band is the least at one k-point, among the states within 0.1 eV of the edge.", "The masses are averaged over magnetic domains.", "A density-of-states mass is that of one band with both spins which would hold as many carriers.", "The moments are held in their order, which a real crystal may have lost at 300 K. Another order, even of nearly the same energy, can halve or double a heavy mass.", "Values are capped at 50 mₑ. A heavier mass is only rough, and the interpolation's noise can make it far too light.", "Coordinates of k are in the reciprocal axes of the conventional cell.", "The remaining notes are on the crystal's structure and ground state.", "r²SCAN can choose the wrong magnetic order, or give one to a crystal that really has none."], "caution": "Some of these results are doubtful; see the notes after them.", "structure": {"cell": {"a": 3.998, "b": 12.922, "c": 32.334}, "sites": [["La", "4c", 0, 0.0589, 0.25], ["La", "8f", 0, 0.0369, 0.114], ["La", "8f", 0, 0.3234, 0.0629], ["La", "8f", 0, 0.3677, 0.187], ["V", "4a", 0, 0, 0], ["O", "4c", 0, 0.4672, 0.25], ["O", "8f", 0, 0.0231, 0.6831], ["O", "8f", 0, 0.0802, 0.5514], ["O", "8f", 0, 0.4423, 0.1174], ["Se", "4c", 0, 0.7485, 0.25], ["Se", "8f", 0, 0.2741, 0.6318], ["Se", "8f", 0, 0.38, 0.5297]], "relaxed_in": "r²SCAN", "starting_structure": "a calculated one from the Open Quantum Materials Database"}, "values": {"electron_mass_mₑ": 14, "electron_masses_by_direction_mₑ": {"along a": 8.2, "along b": 11, "along c": "over 50"}, "electron_density_of_states_mass_mₑ": 6.8, "effective_density_of_conduction_states_at_300_K_per_cm3": 4.5e+20, "conduction_bottom_at": "near k = (0.38, 0.95, 0)", "distance_to_the_next_conduction_band_of_its_spin_eV": 0.0, "distance_to_the_conduction_bottom_of_the_other_spin_eV": 0.81, "hole_mass_mₑ": 13, "hole_masses_by_direction_mₑ": {"along b": 8.8, "along a": 10, "along c": 42}, "hole_density_of_states_mass_mₑ": 5.7, "effective_density_of_valence_states_at_300_K_per_cm3": 3.5e+20, "valence_top_at": "near k = (0.29, 0.25, 0)", "distance_to_the_next_valence_band_of_its_spin_eV": 0.0, "distance_to_the_valence_top_of_the_other_spin_eV": 0.41}, "ground_state": {"method": "r²SCAN", "program": "dft", "energy_above_hull_meV_per_atom": 0, "magnetic_order": "ferromagnetic", "kind_of_order_is_decided_in_this_method": false}, "notes_on_the_results": {"notes": ["Electrons, whose edge lies at a point near k = (0.38, 0.95, 0): 8.18 mₑ along a, 10.6 along b and 2700 along c, with a harmonic mean of 13.8. Their density-of-states mass, that of one band with both spins which would hold as many carriers as all their valleys do, is 6.82 mₑ. Two bands of one spin meet at the edge, to within 5 meV. The other spin's edge lies about 0.81 eV higher.", "HSE06 puts the conduction bottom at zone-boundary point k = (0.5, 0.5, 0), so the electrons' masses may differ from these.", "HSE06 puts the valence top at Γ, so the holes' masses may differ from these.", "The gap of these bands, 0.81 eV, is well under HSE06's, 2.18, but HSE06 can overstate the gaps of such compounds, so either may be the nearer.", "The remaining notes are on the crystal's structure and ground state.", "The magnetic order is undecided, since the lowest states are too close to rank with confidence.", "A distortion to a lower symmetry shifts atoms by up to 0.04 Å, which is averaged out in the structure that is given.", "Without a U, the gap in r²SCAN of a compound with moments on an open d shell can be several times too narrow."], "on_the_method": {"known_error": "We have no test on magnets or on bands as narrow as its electrons' and holes', whose masses depend strongly on the functional, and whose real carriers often hop as small polarons."}}, "run_times": {"this_property": ["r²SCAN single point with band energies, 8 runs (40 atoms, 60 k-points, spin-polarised): from 2.0 min (bands at 2 k-points) to 6.0 min (bands at 160 k-points) on 16 vCPUs (AMD EPYC), summing to 34 min.", "BoltzTraP2, band interpolation and Boltzmann transport (40 atoms, 7 bands, 163 irreducible k-points): 3 s on 4 vCPUs (Intel Xeon).", "Together these used 9.0 vCPU-hours."]}}